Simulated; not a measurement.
{"formula": "La2WTe6O18", "space_group": "P3c1", "property": "band gap", "method": {"name": "HSE06, without phonons or spin–orbit coupling, but for the values that name the coupling", "program": "dft", "known_error": "In our tests on 25 oxides of early transition metals to which it gave 2 to 4 eV, HSE06 missed the measured gap, mostly an edge of absorption, by 0.4 eV on average, and was usually too wide."}, "notes": ["The change that spin–orbit coupling makes to the gap is from HSE06 made self-consistent with it."], "structure": {"cell": {"a": 6.794, "c": 20.144}, "sites": [["La", "2a", 0, 0, 0], ["La", "2b", "1/3", "2/3", 0.0136], ["W", "2c", "2/3", "1/3", 0.0349], ["Te", "6d", 0.0307, 0.3339, 0.1717], ["Te", "6d", 0.0344, 0.3324, 0.8416], ["O", "2a", 0, 0, 0.3497], ["O", "2b", "1/3", "2/3", 0.1544], ["O", "2c", "2/3", "1/3", 0.1243], ["O", "6d", 0.0482, 0.2979, 0.0803], ["O", "6d", 0.0918, 0.4295, 0.3166], ["O", "6d", 0.0949, 0.3624, 0.9316], ["O", "6d", 0.2414, 0.0044, 0.6953], ["O", "6d", 0.4228, 0.0848, 0.5044]], "relaxed_in": "r²SCAN+rVV10", "starting_structure": "a calculated one from the Alexandria database"}, "values": {"band_gap_eV": 3.75, "gap_type": "indirect", "valence_top_at": "K", "conduction_bottom_at": "M", "least_direct_gap_eV": 3.84, "least_direct_gap_at": "M", "band_gap_with_spin_orbit_eV": 3.71, "least_direct_gap_with_spin_orbit_eV": 3.8}, "ground_state": {"method": "r²SCAN+rVV10", "program": "dft", "energy_above_hull_meV_per_atom": 3, "band_gap_eV": 2.98, "band_gap_with_spin_orbit_eV": 2.94, "magnetic_order": "none"}, "run_times": {"this_property": ["HSE06 single point with band energies, 2 runs (54 atoms, 9 k-points): 35 s (bands at 1 k-point) and 83 s (bands at 4 k-points) on 32 vCPUs.", "HSE06+SOC single point with band energies (54 atoms, 9 k-points, bands at 1 k-point): 4.6 min on 32 vCPUs (AMD EPYC).", "Together these used 3.5 vCPU-hours."]}}